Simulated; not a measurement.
{"formula": "SrTiSiO5", "space_group": "C2/c", "property": "orbital make-up of the electronic states", "method": {"name": "r²SCAN, with Löwdin's projections of the states", "program": "our DFT code", "known_error": "In our tests on 61 crystals, our DFT code and VASP agreed within 0.05 eV on a centre and 1 point on a share nine times in ten, but another choice of orbitals often changes a share by 10 to 60% of itself, and typically moves a centre by 0.1 eV, or by 0.3 for an early metal's d and 0.7 for a metal's p."}, "notes": ["Our DFT code projects the states on free atoms' orbitals, made orthogonal by Löwdin's method, and our own script averages over energy, so counts and shares are approximate.", "A shell's centre is the mean energy of the middle 80% of its filled states, over all its element's atoms, and its marks are the means around their 10% and 90% points. Its count includes its share of the bonds, so a formally empty shell has one too.", "What a shell has below the lowest energy that is counted, as in the 2s bands of N, O and F, is left out, so its count can be short.", "Energies are from the valence-band top, and states are counted down to −12 eV. A shell may have gaps between its marks, so its centre is a mean and needn't be a level. Weight in a distant band can pull a mark far out, and the centre too.", "The shares of the highest filled and the lowest empty state are means over any states that are degenerate with them. Those within 0.3 eV can differ, since a flatter band nearby can outweigh that state.", "The rest of the states lies in shells that aren't named, such as most elements' outer s, or in no orbital, as between the atoms. Most metals' empty p shells aren't projected on, so their neighbours' counts and shares take in part of that weight.", "The empty d shell of Sr is projected on for the shares, and not for the counts.", "The d shell of Sr is wide enough to take in part of the neighbours' states, so its weight in the filled states can be too high.", "The remaining notes are on the crystal's structure and ground state.", "In a wide-gap oxide of Ti, V, Nb, Ta, Mo or W, the gap in r²SCAN is typically 0 to 15% below the measured edge of absorption, by our tests."], "values": {"filled_shells": {"Ti 3d": {"electrons_per_atom": 1.9, "centre_eV": -2.99, "lower_mark_eV": -4.8, "upper_mark_eV": -1.0}, "Si 3p": {"electrons_per_atom": 0.9, "centre_eV": -3.93, "lower_mark_eV": -4.6, "upper_mark_eV": -1.8}, "O 2p": {"electrons_per_atom": 5.1, "centre_eV": -2.2, "lower_mark_eV": -4.7, "upper_mark_eV": -0.4}}, "shares_within_0.3_eV_of_the_valence_band_top_percent": {"O 2p": 95, "Ti 3d": 2, "Sr 4d": 1, "the rest": 2}, "shares_within_0.3_eV_of_the_conduction_band_bottom_percent": {"Ti 3d": 87, "O 2p": 8, "Si 3p": 1, "Sr 4d": 1, "the rest": 2}, "shares_of_the_highest_filled_state_percent": {"O 2p": 95, "Ti 3d": 2, "Sr 4d": 1, "the rest": 1}, "shares_of_the_lowest_empty_state_percent": {"Ti 3d": 88, "O 2p": 7, "Sr 4d": 1, "the rest": 3}}, "structure": {"cell": {"a": 6.701, "b": 8.917, "c": 7.115, "beta": 113.64}, "sites": [["Sr", "4e", 0, 0.3314, 0.25], ["Ti", "4a", 0, 0, 0], ["Si", "4e", 0, 0.6858, 0.25], ["O", "4e", 0, 0.0611, 0.25], ["O", "8f", 0.0929, 0.2091, 0.6133], ["O", "8f", 0.1892, 0.4262, 0.9047]], "relaxed_in": "r²SCAN", "starting_structure": "a calculated one from the Alexandria database"}, "ground_state": {"method": "r²SCAN", "program": "our DFT code", "energy_above_hull_meV_per_atom": 4, "magnetic_order": "none"}, "run_times": {"this_property": ["Our DFT code, r²SCAN single point with density of states, 2 runs (16 atoms, 100 k-points, 1,089-point k-mesh for the density of states): 28 to 29 s each on 16 vCPUs (AMD EPYC).", "Of these, the runs added for the analysis of the shells (methods run: r²SCAN) used 7.7 vCPU-minutes.", "Of these, the runs added for the analysis of the band edges (methods run: r²SCAN) used 7.5 vCPU-minutes.", "A calculation may also rest on runs that weren't added for it."]}}